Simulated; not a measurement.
{"formula": "MgTi2", "space_group": "Cmcm", "property": "Bader charges", "method": {"name": "r²SCAN, with Bader's analysis of the density", "program": "our DFT code", "known_error": "In our tests on over 100 crystals, our DFT code's and VASP's mean charges of an element differed by 0.01 e in the median, and by about 0.3 e at most, in perchlorates, where our DFT code's match a calculation with all the electrons."}, "notes": ["Sites are numbered by element in the order of the structure's list, and are given only where an element's atoms differ by 0.05 e or more.", "A Bader charge is not an oxidation state: in a salt it's usually smaller, and in an alloy it also counts how the atoms share the space.", "Our own script averages the atoms' charges, and gives any maximum of the density on a bond between two like atoms of a non-metal or metalloid to those atoms.", "Electrons between the atoms, as in an electride, count as an atom's unless the density has a maximum there.", "The remaining notes are on the crystal's structure and ground state.", "r²SCAN can give a metal moments that are too large, or that the real one lacks, and can choose the wrong order."], "caution": "The crystal's structure or ground state is in some doubt; see the notes after the results.", "values": {"mean_charges_e": {"Mg": 1.26, "Ti": -0.63}, "charges_of_unlike_sites_e": {"Ti1": -1.18, "Ti2": -0.09}, "mean_basin_volumes_Å3": {"Mg": 8.4, "Ti": 24.0}}, "structure": {"cell": {"a": 2.877, "b": 16.264, "c": 4.829}, "sites": [["Mg", "4c", 0, 0.0507, 0.25], ["Ti", "4c", 0, 0.3709, 0.25], ["Ti", "4c", 0, 0.7212, 0.25]], "relaxed_in": "r²SCAN", "starting_structure": "a calculated one from the Open Quantum Materials Database"}, "ground_state": {"method": "r²SCAN", "program": "our DFT code", "energy_above_hull_meV_per_atom": 71, "magnetic_order": "antiferromagnetic"}, "notes_on_the_results": {"notes": ["The remaining notes are on the crystal's structure and ground state.", "Another structure of this formula, one built by analogy with a form of Ti₂Zn, in space group I4/mmm, lies 39 meV per atom below the crystal.", "In its magnetic order, a distortion shifts atoms by up to 0.02 Å, which is averaged out in the structure that is given."]}, "run_times": {"this_property": ["Our DFT code, r²SCAN single point with Bader charges (12 atoms, 480 k-points, spin-polarised): 42 s on 16 vCPUs (AMD EPYC)."]}}